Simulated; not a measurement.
{"reaction": "[Au(H₂O)₂]⁺ + C₃H₃N₂⁻ ⇌ [Au(C₃H₄N₂)(OH)] + H₂O", "what": "Binding of C₃H₃N₂⁻, to give Au(I) with 1 × pyrazole, at a net charge of 0", "ligand": {"name": "pyrazole", "as_a_neutral_molecule": "C₃H₄N₂", "SMILES_without_its_movable_protons,_and_with_its_donors_numbered": "c1cc[n-:1][n:2]1"}, "about": "An equilibrium in water at 25 °C and infinite dilution, of the sort that decides what wet etches, cleans and polishes dissolve and keep in solution. A complex here has one central atom, and is given in its lowest form found, with whatever number of bound waters that has. Ions and ligands are crossed to fill series, so many of these species would really precipitate, polymerise or react further, or form too slowly to be seen, and none of that is considered.", "series": ["Binding of C₃H₃N₂⁻, to give M(I) with 1 × pyrazole, at a net charge of 0", "Binding of L, with a charge of −1, to give Au(I) with 1 × L, at a net charge of 0", "Binding of C₃H₃N₂⁻, to give Au(I) with n × pyrazole, at a net charge of +1 − n"], "method": {"solvent": "There are two models of the water, both inside a continuum. The fuller one gives each solute 12 explicit outer waters, beyond any that are bound to its centre. The other has no outer waters. The continuum has no hydrogen bonds, and hydrates small or highly charged ions too weakly, so without outer waters a reaction that neutralises charge is often too favourable by many powers of ten.", "structures": "The learned potential OrbMol-v2, with a cheap continuum and corrections from DFT, searched the number of bound waters, the donors, the protons' places, the shape and the conformation. The lowest forms were then relaxed in B3LYP-D4 by PySCF, in C-PCM water with SMD's radii, with def2-SVP on H to F, def2-TZVP on heavier atoms (less the main groups' f functions), and diffuse functions on N, chalcogens and halogens. They were ranked by their free energy in ωB97M-V, the main method, less 8 kJ/mol for each bound water, which is our estimate of its gain from outer waters. The lowest was given outer waters, as were any close second and any likely form with one or two more bound waters, which may last only among outer ones. The lowest of those was then taken, by that method and the potential's vibrations, or by DFT's own where those were in doubt. It's used in every method. The model with no outer waters uses the form from which that cluster was begun, which needn't be its own lowest. Except under its clusters, a species is described below as it is with no outer waters.", "outer_waters": "The learned potential searched about 250 arrangements of the outer waters on that form, and B3LYP-D4 relaxed the whole of the likeliest cluster in which the solute keeps its protons and ligands. Its vibrations are from one-sided differences of DFT's forces, less the potential's estimate of their anharmonic error. A solute X has the chemical potential of X(H₂O)₁₂, less that of (H₂O)₁₂ at a twelfth of the liquid's concentration. One minimum so stands for the liquid's many arrangements. Bound waters may come off as it relaxes, which leaves more than 12 outer ones, and those further ones are subtracted at water's own chemical potential. The solute's conformation isn't searched again among the waters, so it may keep an inner hydrogen bond that they would really open. A free ligand, or an ion with only water's ligands, usually has the mean of two or three independent searches. Any CCSD(T) value with outer waters is ωB97M-V's, plus what CCSD(T) changes in the reaction without them, in which each proton is for this counted as H₃O⁺ less H₂O. There is none if a species has another form among the waters.", "free_energies": "All methods share the terms for nuclear motion: a rigid rotor with B3LYP-D4's unscaled harmonic vibrations, from differences of its forces, with Grimme's free-rotor entropy for modes under about 100 cm⁻¹. Small imaginary wavenumbers, which waters' nearly free turns often give, count as real. The terms include the spin's multiplicity and the symmetry number, which for a complex and its clusters is that of its donors on the nearest ideal polyhedron, halved if it's chiral and its ligand isn't. A linear complex has the whole molecule's, if that is larger. Other forms, conformers and orbital degeneracy aren't counted. Solutes are at 1 mol/L, and water is the pure liquid.", "energies": "Final energies are single points by PySCF, in the def2-TZVPD basis with density fitting, in SMD's continuum of water at 25 °C, with SMD18's radii for Br and I and at least 2 Å for each metal. Elements past Kr have def2's scalar-relativistic core potentials, and there is no other relativity, no spin–orbit coupling and no counterpoise correction. The second continuum is C-PCM, with 1.2 times the van der Waals radii (1.32 Å for H, and at least 2.4 Å for metals) and no surface tensions. The values in a vacuum are on the same structures. There most ions with two or more negative charges don't bind their last electrons, which only the basis holds in. CCSD(T) is a composite estimate of its basis limit in a vacuum, with ωB97M-V's solvation energy added: Hartree–Fock in quadruple zeta, MP2's correlation extrapolated from triple and quadruple zeta (both by PySCF), and Psi4's DLPNO-CCSD(T) less its local MP2 in triple zeta, with its normal cut-offs, but for a tight one on pairs and looser ones on triples. The bases are jun-cc-pV(n+d)Z for H, B to F and Al to Cl, cc-pwCVnZ for the d block, and aug-cc-pwCVnZ less its highest diffuse shell for the heavier p block, with core potentials from Cu on. The d block's outer cores and the heavier p block's d shells are correlated, and other cores are frozen. On 14 small reactions of ours, the local approximation was 0.014 eV (0.6% of their mean size) from canonical CCSD(T) on average, and at most 0.04 eV (3%), and bound every complex a little too weakly.", "water": "With outer waters, a water molecule's chemical potential is the step from (H₂O)₁₂ to (H₂O)₁₃, by the means of about 16 searches of each. Without them, it's that of one molecule in the continuum, at 55.34 mol/L.", "properties": "Charges, spins and Wiberg's bond orders are of ωB97M-V's orbitals in SMD, in intrinsic atomic orbitals that are built on the free atoms' Hartree–Fock orbitals. The frontier levels are that calculation's too, where the lowest empty one is often a diffuse state, and the dipole is about the centre of mass.", "tests": "Of 464 species that were searched again with twice the starts, 13 came out over 14 kJ/mol lower with outer waters, which is 2.5 powers of ten in a constant, and 13 as much higher. The largest fall was 25 kJ/mol. Of 925 searches of outer waters on ions that had several, 1 ended over 25 kJ/mol above their middle one, or the lower of two. Such a stray is left out, but wouldn't be noticed in a complex with a ligand, which nearly always has only one. In 189 reactions with no outer waters, ωB97M-V/def2-QZVPPD was 2.9 kJ/mol from the main method on average (4.2% of their free energies' mean size). In 189 reactions with no outer waters, ωB97M-V by Psi4 was 0.9 kJ/mol from the main method on average (1.3% of their free energies' mean size).", "runs": "The runs below include those on rival forms, whose warnings needn't apply to the forms that are used."}, "results": [{"model": "with 12 outer waters", "equation": "[Au(H₂O)₂]⁺ + C₃H₃N₂⁻ ⇌ [Au(C₃H₄N₂)(OH)] + H₂O", "known_error": "Against 553 binding constants that were measured, or follow from measured constants, ωB97M-V's values with 12 outer waters were 2.5 powers of ten off on average (50% of their mean size), with a mean error of +1.8. The other methods' average misses were: PBE0-D3(BJ) 3.3, r²SCAN-D4 2.9, CCSD(T) 2.5 (on 131). Between like-charged cases that differ only in the ion or the ligand, the 2741 changes were off by 67% of their measured mean size, and 92% of the 1754 of a power of ten or more had the right sign. Within one oxidation state, the 2708 changes were off by 67% of their measured mean size, and 92% of the 1736 of a power of ten or more had the right sign. The check of ωB97M-V, whose marks were 2 powers of ten, 50% and 85%, was missed. For the 270 with a ligand that we class, like this one, as binding by one donor, the mean error was +0.3, with a standard deviation of 1.9. For the 47 with this case's charges, the mean error was +0.0, with a standard deviation of 2.1. Too few have this ion or this ligand to give an error for those.", "scatter": "Independent searches of one solute's outer waters scatter by about 6 kJ/mol, which here is a standard deviation of about 1.3 in the value.", "log₁₀ K of binding": {"ωB97M-V": 17.0, "PBE0-D3(BJ)": 17.2, "r²SCAN-D4": 16.9, "CCSD(T)": 19.2}, "agreement": "The 4 methods agree in sign, and span 2.3, or 14% of ωB97M-V's value. They share the structures and the model of the water, whose errors aren't in that spread."}, {"model": "with no outer waters", "equation": "[Au(H₂O)₂]⁺ + C₃H₃N₂⁻ ⇌ [Au(C₃H₄N₂)(OH)] + H₂O", "known_error": "Against 553 binding constants that were measured, or follow from measured constants, ωB97M-V's values with no outer waters were 9.3 powers of ten off on average (185% of their mean size), with a mean error of +9.3. The other methods' average misses were: PBE0-D3(BJ) 10.0, r²SCAN-D4 10.1, LC-ωPBE-D3(BJ) 10.4, CCSD(T) 9.1 (on 188). Between like-charged cases that differ only in the ion or the ligand, the 2741 changes were off by 121% of their measured mean size, and 93% of the 1754 of a power of ten or more had the right sign. Within one oxidation state, the 2708 changes were off by 120% of their measured mean size, and 93% of the 1736 of a power of ten or more had the right sign. The check of ωB97M-V, whose marks were 2 powers of ten, 50% and 85%, was missed. For the 270 with a ligand that we class, like this one, as binding by one donor, the mean error was +6.9, with a standard deviation of 5.1. For the 47 with this case's charges, the mean error was +7.4, with a standard deviation of 4.2. Too few have this ion or this ligand to give an error for those.", "log₁₀ K of binding": {"ωB97M-V": 26.3, "PBE0-D3(BJ)": 29.6, "r²SCAN-D4": 30.4, "LC-ωPBE-D3(BJ)": 29.2, "CCSD(T)": 28.5}, "agreement": "The 5 methods agree in sign, and span 4.1, or 16% of ωB97M-V's value. They share the structures and the model of the water, whose errors aren't in that spread.", "in_another_continuum": {"ωB97M-V in C-PCM": 29.3}}], "free_energy's_parts_kJ_per_mol": {"ωB97M-V energy in a vacuum": -626.6, "ωB97M-V SMD solvation": 461.4, "B3LYP-D4 nuclear motion, with spin and symmetry": 15.0, "total with no outer waters": -150.2, "ωB97M-V change to the model with outer waters": 53.3, "total with 12 outer waters": -96.9}, "species": [{"species": "[Au(H₂O)₂]⁺", "spin": "singlet", "coordination_number": 2, "shape": "linear", "bonds_to_the_centre": [{"donor": "H₂O", "B3LYP-D4_lengths_Å": [2.071, 2.071], "ωB97M-V_bond_orders": [0.32, 0.32]}], "ωB97M-V_charges_e": {"Au": 0.61, "H₂O, on average": 0.2}, "most_positive_proton": {"on": "O", "ωB97M-V_charge_e": 0.456, "B3LYP-D4_bond_length_Å": 0.975}, "ωB97M-V_levels_eV": {"highest filled": -10.307, "lowest empty": 0.31}, "ωB97M-V_dipole_D": 3.7, "ωB97M-V_SMD_solvation_energy_kJ_per_mol": -307.2, "CCSD_T1_diagnostic": 0.0131, "B3LYP-D4_zero_point_energy_kJ_per_mol": 132.3, "B3LYP-D4_symmetric_stretch_of_the_bonds_to_the_centre_cm⁻¹": 413, "symmetry_number": 2, "searched": {"relaxations by the learned potential": 264, "constitutions ranked by DFT": 5, "forms that DFT began to relax": 6}, "its_clusters_with_outer_waters": [{"hydrogen_bonds_given_to_the_outer_waters": 4, "hydrogen_bonds_taken_from_them": 1, "ωB97M-V_charge_on_them_e": 0.39, "B3LYP-D4_bonds_to_the_centre_Å": {"H₂O": [2.047, 2.049]}, "ωB97M-V_chemical_potential_less_that_with_no_outer_waters_kJ_per_mol": -19.6}, {"hydrogen_bonds_given_to_the_outer_waters": 4, "hydrogen_bonds_taken_from_them": 0, "ωB97M-V_charge_on_them_e": 0.42, "B3LYP-D4_bonds_to_the_centre_Å": {"H₂O": [2.046, 2.055]}, "ωB97M-V_chemical_potential_less_that_with_no_outer_waters_kJ_per_mol": -24.2}, {"hydrogen_bonds_given_to_the_outer_waters": 4, "hydrogen_bonds_taken_from_them": 0, "ωB97M-V_charge_on_them_e": 0.4, "B3LYP-D4_bonds_to_the_centre_Å": {"H₂O": [2.044, 2.048]}, "ωB97M-V_chemical_potential_less_that_with_no_outer_waters_kJ_per_mol": -22.8}]}, {"species": "C₃H₃N₂⁻", "spin": "singlet", "ωB97M-V_most_negative_donor's_charge_e": -0.42, "ωB97M-V_levels_eV": {"highest filled": -8.296, "lowest empty": 1.529}, "ωB97M-V_dipole_D": 5.04, "ωB97M-V_SMD_solvation_energy_kJ_per_mol": -266.8, "CCSD_T1_diagnostic": 0.0121, "B3LYP-D4_zero_point_energy_kJ_per_mol": 150.2, "symmetry_number": 2, "searched": {"relaxations by the learned potential": 132, "constitutions ranked by DFT": 1, "forms that DFT began to relax": 1}, "its_clusters_with_outer_waters": [{"hydrogen_bonds_given_to_the_outer_waters": 0, "hydrogen_bonds_taken_from_them": 4, "ωB97M-V_charge_on_them_e": -0.35, "ωB97M-V_chemical_potential_less_that_with_no_outer_waters_kJ_per_mol": -16.6}, {"hydrogen_bonds_given_to_the_outer_waters": 0, "hydrogen_bonds_taken_from_them": 4, "ωB97M-V_charge_on_them_e": -0.35, "ωB97M-V_chemical_potential_less_that_with_no_outer_waters_kJ_per_mol": -19.3}, {"hydrogen_bonds_given_to_the_outer_waters": 0, "hydrogen_bonds_taken_from_them": 4, "ωB97M-V_charge_on_them_e": -0.35, "ωB97M-V_chemical_potential_less_that_with_no_outer_waters_kJ_per_mol": -20.1}]}, {"species": "[Au(C₃H₄N₂)(OH)]", "spin": "singlet", "coordination_number": 2, "shape": "linear", "opposite_each_other": ["OH and ring N of C₃H₄N₂"], "bonds_to_the_centre": [{"donor": "ring N of C₃H₄N₂", "B3LYP-D4_lengths_Å": [2.029], "ωB97M-V_bond_orders": [0.39]}, {"donor": "OH", "B3LYP-D4_lengths_Å": [2.007], "ωB97M-V_bond_orders": [0.43]}], "ωB97M-V_charges_e": {"Au": 0.47, "C₃H₄N₂": 0.23, "OH": -0.7}, "the_ligands'_movable_protons_are_on": {"ring N": 1}, "most_positive_proton": {"on": "N", "ωB97M-V_charge_e": 0.381, "B3LYP-D4_bond_length_Å": 1.019}, "ωB97M-V_levels_eV": {"highest filled": -9.494, "lowest empty": 1.089}, "ωB97M-V_dipole_D": 11.43, "ωB97M-V_SMD_solvation_energy_kJ_per_mol": -81.9, "CCSD_T1_diagnostic": 0.0147, "B3LYP-D4_zero_point_energy_kJ_per_mol": 225.0, "symmetry_number": 1, "searched": {"relaxations by the learned potential": 176, "constitutions ranked by DFT": 6, "forms that DFT began to relax": 9}, "B3LYP-D4_harmonic_wavenumbers_cm⁻¹": "80 82 107 204 250 262 533 565 624 670 774 842 890 919 934 966 1054 1078 1142 1207 1294 1399 1448 1521 1567 3266 3274 3285 3599 3785", "B3LYP-D4_atoms_Å": "Au 0.000 0.000 0.000; C -3.734 0.436 1.821; C -3.365 1.775 1.883; C -2.090 1.831 1.297; N -1.713 0.605 0.904; N -2.721 -0.228 1.230; H -4.629 -0.089 2.148; H -3.940 2.599 2.297; H -1.431 2.682 1.139; O 1.671 -0.571 -0.954; H 2.346 -0.750 -0.281; H -2.654 -1.224 1.025", "its_clusters_with_outer_waters": [{"hydrogen_bonds_given_to_the_outer_waters": 2, "hydrogen_bonds_taken_from_them": 2, "ωB97M-V_charge_on_them_e": -0.08, "B3LYP-D4_bonds_to_the_centre_Å": {"ring N of C₃H₄N₂": [2.021], "OH": [2.015]}, "ωB97M-V_chemical_potential_less_that_with_no_outer_waters_kJ_per_mol": 3.4}], "the_first_cluster's_B3LYP-D4_atoms_Å": "Au 0.000 0.000 0.000; C -4.115 0.146 -0.321; C -3.936 1.515 -0.500; C -2.548 1.714 -0.424; N -1.936 0.539 -0.213; N -2.899 -0.403 -0.153; H -5.012 -0.470 -0.302; H -4.704 2.266 -0.663; H -1.966 2.629 -0.510; O 1.871 -0.723 0.184; H 2.183 -0.620 1.109; H -2.622 -1.394 0.013; O 4.705 -3.396 -0.036; H 5.646 -3.529 -0.223; H 4.440 -2.618 -0.592; O 0.052 -0.556 3.528; H -0.280 -0.002 2.804; H 1.014 -0.654 3.330; O 3.009 -5.136 3.630; H 2.141 -5.040 3.157; H 2.795 -5.044 4.571; O -0.834 -6.880 1.453; H -1.267 -7.307 2.207; H -1.565 -6.430 0.957; O 0.709 -4.749 2.260; H 0.186 -5.543 1.986; H 0.887 -4.253 1.424; O 3.871 -1.208 -1.452; H 3.085 -0.965 -0.877; H 3.494 -1.444 -2.313; O -2.713 -5.505 0.006; H -3.614 -5.566 0.357; H -2.449 -4.559 0.137; O 0.989 -3.267 -0.040; H 1.389 -2.355 0.043; H 1.427 -3.681 -0.798; O -1.259 -2.963 3.066; H -0.786 -2.118 3.257; H -0.542 -3.620 2.906; O 4.292 -2.885 2.656; H 4.439 -3.072 1.697; H 3.859 -3.694 3.019; O -1.826 -2.940 0.400; H -1.709 -2.900 1.386; H -0.900 -3.003 0.075; O 2.724 -0.727 2.865; H 3.282 -0.011 3.201; H 3.310 -1.536 2.826"}], "run_times": ["a search by a learned potential (OrbMol-v2, with a cheap continuum), with single points by B3LYP-D4 in C-PCM water in PySCF, 3 runs (3 to 8 atoms): 18 to 70 s each on 8 vCPUs (AMD EPYC).", "relaxation of the likeliest forms by B3LYP-D4 in C-PCM water, in PySCF, 4 runs (3 to 10 atoms): 17 to 96 s each on 4 vCPUs (AMD EPYC).", "a search by a learned potential (OrbMol-v2, with a cheap continuum), with single points and forces by B3LYP-D4 in C-PCM water in PySCF, 2 runs (10 to 15 atoms): 76 to 226 s each on 8 vCPUs (AMD EPYC).", "vibrations by B3LYP-D4 in C-PCM water, in PySCF, 4 runs (3 to 12 atoms): 5 to 268 s each on 4 vCPUs (AMD EPYC).", "def2-TZVPD single points in PySCF, in four functionals in SMD water, and in ωB97M-V also in C-PCM and a vacuum, 6 runs (3 to 12 atoms): 11 to 220 s each on 4 vCPUs (AMD EPYC, Intel Xeon).", "a search for forms with more bound waters by a learned potential (OrbMol-v2, with a cheap continuum), with single points by B3LYP-D4 in C-PCM water in PySCF, 2 runs (10 to 15 atoms): 23 to 43 s each on 8 vCPUs (AMD EPYC, Intel Xeon).", "a search of outer waters by a learned potential (OrbMol-v2, with a cheap continuum), 7 runs (43 to 48 atoms): 537 to 992 s each on 32 vCPUs (AMD EPYC, Intel Xeon).", "relaxation with outer waters by B3LYP-D4 in C-PCM water, in PySCF, 7 runs (43 to 48 atoms): 338 to 661 s each on 16 vCPUs (AMD EPYC).", "vibrations with outer waters by B3LYP-D4 in C-PCM water, in PySCF, 8 runs (43 to 48 atoms): 1,134 to 1,290 s each on 32 vCPUs (AMD EPYC, Intel Xeon).", "def2-TZVPD single points in PySCF, in three functionals in SMD water, 3 runs (43 atoms): 1,108 to 1,358 s each on 8 vCPUs (AMD EPYC, Intel Xeon).", "def2-TZVPD single points in PySCF, in three functionals in SMD water, 4 runs (44 to 48 atoms): 518 to 776 s each on 16 vCPUs (AMD EPYC).", "relaxation of the likeliest forms by B3LYP-D4 in C-PCM water, in PySCF (15 atoms): 288 s on 8 vCPUs (AMD EPYC)."]}